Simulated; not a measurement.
{"formula": "Ba12RhPt5", "space_group": "C2/m", "property": "Bader charges", "method": {"name": "r²SCAN+rVV10, with Bader's analysis of the density", "program": "our DFT code", "known_error": "In our tests on over 100 crystals, our DFT code's and VASP's mean charges of an element differed by 0.01 e in the median, and by about 0.3 e at most, in perchlorates, where our DFT code's match a calculation with all the electrons."}, "notes": ["Sites are numbered by element in the order of the structure's list, and are given only where an element's atoms differ by 0.05 e or more.", "A Bader charge is not an oxidation state: in a salt it's usually smaller, and in an alloy it also counts how the atoms share the space.", "Our own script averages the atoms' charges, and gives any maximum of the density on a bond between two like atoms of a non-metal or metalloid to those atoms.", "Electrons between the atoms, as in an electride, count as an atom's unless the density has a maximum there.", "The values leave out spin–orbit coupling."], "structure": {"cell": {"a": 7.859, "b": 13.6, "c": 14.999, "beta": 100.25}, "sites": [["Ba", "4i", 0.1283, 0, 0.3872], ["Ba", "4i", 0.288, 0, 0.8885], ["Ba", "8j", 0.1282, 0.3334, 0.3861], ["Ba", "8j", 0.2012, 0.163, 0.1115], ["Rh", "2a", 0, 0, 0], ["Pt", "2d", 0, 0.5, 0.5], ["Pt", "4g", 0, 0.3333, 0], ["Pt", "4h", 0, 0.1672, 0.5]], "relaxed_in": "r²SCAN+rVV10", "starting_structure": "a calculated one from the Alexandria database"}, "values": {"mean_charges_e": {"Ba": 0.87, "Rh": -1.78, "Pt": -1.73}, "charges_of_unlike_sites_e": {"Pt1": -1.75, "Pt2": -1.69, "Pt3": -1.75}, "mean_basin_volumes_Å3": {"Ba": 44.2, "Rh": 41.5, "Pt": 43.4}}, "ground_state": {"method": "r²SCAN+rVV10", "program": "our DFT code", "energy_above_hull_meV_per_atom": 1, "magnetic_order": "none"}, "run_times": {"this_property": ["Our DFT code, r²SCAN+rVV10 single point with Bader charges (18 atoms, 135 k-points): 41 s on 16 vCPUs (AMD EPYC)."]}}